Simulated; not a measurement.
{"material": "Rh₂Ge on O-terminated diamond(110)", "family": "contacts to diamond", "design": {"semiconductor": "diamond", "face": "(110)", "contact": "Rh2Ge", "termination": "O"}, "name": "Rh₂Ge on O-terminated diamond(110)", "semiconductor": "diamond", "semiconductor_face": "(110)", "contact": "Rh2Ge", "contact_structure": "Co₂Si type", "contact_space_group": "Pnma", "spin": "none, so any magnetic order is left out", "terminating_element": "O", "segregated_element": null, "method": "Periodic cells of alternating semiconductor and contact, each with two interfaces and its own orientation of the contact, which takes the strain. The learned potential PET-MAD chose each cell's endings and arrangement. Our DFT code then relaxed all but the semiconductor's middle in r²SCAN (PAW, 480 eV). A barrier joins r²SCAN's Fermi level to the bulk's HSE06 band edges through the electrostatic potential in that middle, with spin–orbit coupling in the valence edge. It and the interface energy are means of the cell's two interfaces. The interface energy is against the bulk semiconductor and the strained contact, whose strain energy is the learned potential's, at the chemical potentials given, which are in the middle of any range that is left free, and against the pure element for any added atoms. That with no reservoir has each cell at the potentials that favour it least, of those that the two crystals allow. A relaxation has settled once its forces are under 0.12 eV/Å and the next step promises under 0.03 eV, or once they are under 0.35 eV/Å and two steps have gained under 0.03 eV.", "check_against_measurements": {"summary": "This method failed its comparison with measurements on such contacts. Against published hole barriers of 38 contacts on bare or terminated diamond, it was 0.62 eV off (root mean square), and 0.31 eV too high on average. The difference between two contacts or terminations was 0.66 eV off, which ties with the 0.67 eV of predicting none. Compounds and interface energies are unchecked. That comparison came before terminated faces were made to keep their order, and a rerun of most of those cases was no better. The calculated gap is 5.30 eV, against a measured 5.47 (as quoted by Baumann and Nemanich, Journal of Applied Physics 83, 2072, 1998). So these values are this method's, and aren't known to be a real contact's.", "properties": {}}, "notes": ["with one cell, the barrier is that of the arrangement found, and another search could give a different one", "every interface is clean and at 0 K; the search lets the outer 3 to 4 Å of each crystal mix, which for a reactive metal can take up most or all of the contact, as that may be only 11 Å thick", "the search is short and can miss the lowest arrangement, and the barriers have no image lowering or band bending", "the k-mesh is shifted to leave out the zone's centre, so states at a band's very edge aren't sampled; a negative barrier means that the Fermi level lies in the band, and its size is rough", "VASP supplied the band edges' small steps from the k-mesh to the true extrema, and the spin–orbit shift", "each face has one terminating atom for each of its outer atoms, and the search favoured arrangements that keep that layer on it under the contact"], "electron_barrier_eV": 3.19, "hole_barrier_eV": 2.1, "hse06_band_gap_eV": 5.3, "interface_energy_J_per_m2": 1.84, "interface_energy_with_no_reservoir_J_per_m2": 2.26, "values_are": "means over the cells", "cells_without_a_result": 0, "barrier_standard_error_eV": 0.52, "barrier_standard_error_is": "from the 0.52 eV by which such a contact's cells usually scatter", "chemical_potentials_against_the_elements_eV": {"C": 0.0, "Rh": -0.35, "Ge": -0.7}, "cells": [{"contact_face": "(100)", "contact_strains_percent": [-5.8, -6.0], "area_angstrom2": 53.8, "formula": "C168Ge24O24Rh40", "electron_barrier_eV": 3.19, "hole_barrier_eV": 2.1, "interface_energy_J_per_m2": 1.84, "k_mesh": [4, 4, 1], "largest_force_eV_per_angstrom": 0.205, "relaxation_settled": true, "thickest_mixed_layer_angstrom": 0.0, "contact_atoms": 64, "contact_atoms_over_3.6_angstrom_from_the_semiconductors": 56, "structure_from_the_learned_potential": {"lattice_angstrom": [[0.0, 7.121, 0.0], [-7.553, 0.0, 0.0], [3.643, 3.428, 37.995]], "species": ["Ge", "Ge", "Ge", "Ge", "Rh", "Rh", "Rh", "Rh", "Rh", "Rh", "Rh", "Rh", "Ge", "Ge", "Ge", "Ge", "O", "O", "O", "O", "O", "O", "O", "O", "O", "O", "O", "O", "C", "C", "C", "C", "C", "C", "C", "C", "C", "C", "C", "C", "C", "C", "C", "C", "C", "C", "C", "C", "C", "C", "C", "C", "C", "C", "C", "C", "C", "C", "C", "C", "C", "C", "C", "C", "C", "C", "C", "C", "C", "C", "C", "C", "C", "C", "C", "C", "C", "C", "C", "C", "C", "C", "C", "C", "C", "C", "C", "C", "C", "C", "C", "C", "C", "C", "C", "C", "C", "C", "C", "C", "C", "C", "C", "C", "C", "C", "C", "C", "C", "C", "C", "C", "C", "C", "C", "C", "C", "C", "C", "C", "C", "C", "C", "C", "C", "C", "C", "C", "C", "C", "C", "C", "C", "C", "C", "C", "C", "C", "C", "C", "C", "C", "C", "C", "C", "C", "C", "C", "C", "C", "C", "C", "C", "C", "C", "C", "C", "C", "C", "C", "C", "C", "C", "C", "C", "C", "C", "C", "C", "C", "C", "C", "C", "C", "C", "C", "C", "C", "C", "C", "C", "C", "C", "C", "C", "C", "C", "C", "C", "C", "C", "C", "C", "C", "C", "C", "O", "O", "O", "O", "O", "O", "O", "O", "O", "O", "O", "O", "Ge", "Ge", "Ge", "Ge", "Rh", "Rh", "Rh", "Rh", "Rh", "Rh", "Rh", "Rh", "Ge", "Ge", "Ge", "Ge", "Rh", "Rh", "Rh", "Rh", "Rh", "Rh", "Rh", "Rh", "Ge", "Ge", "Ge", "Ge", "Rh", "Rh", "Rh", "Rh", "Rh", "Rh", "Rh", "Rh", "Ge", "Ge", "Ge", "Ge", "Rh", "Rh", "Rh", "Rh", "Rh", "Rh", "Rh", "Rh"], "cartesian_positions_angstrom": [[-2.741, 5.87, -14.352], [-6.541, 5.859, -14.34], [-4.66, 2.307, -14.352], [-0.884, 2.308, -14.348], [-4.635, 0.042, -13.73], [-0.853, 0.052, -13.668], [-4.676, 4.318, -12.909], [-0.902, 4.348, -12.901], [-2.77, 1.98, -12.571], [-6.547, 1.909, -12.532], [-2.751, 6.334, -11.94], [-6.442, 6.272, -11.917], [-4.589, 0.776, -11.304], [-0.823, 0.721, -11.25], [-2.899, 3.989, -11.245], [-6.691, 3.914, -11.249], [-0.016, 7.045, -9.723], [-3.809, 4.506, -9.703], [-0.024, 3.48, -9.691], [-3.75, 0.99, -9.666], [-5.174, 2.759, -9.297], [-2.398, 6.288, -9.278], [-1.378, 5.267, -9.29], [-6.173, 1.697, -9.27], [-2.385, 2.745, -9.27], [-5.134, 6.27, -9.257], [-1.37, 1.742, -9.263], [-6.176, 5.302, -9.253], [-0.005, 0.16, -8.33], [-3.763, 4.277, -8.317], [-7.535, 3.733, -8.319], [-3.791, 0.721, -8.301], [-2.474, 7.082, -8.107], [-1.294, 4.498, -8.11], [-6.252, 0.912, -8.104], [-5.072, 3.52, -8.108], [-1.302, 0.924, -8.108], [-5.082, 7.069, -8.1], [-2.461, 3.526, -8.094], [-6.233, 4.497, -8.097], [-3.767, 5.329, -6.98], [-3.782, 1.762, -6.98], [-7.542, 2.677, -6.977], [-7.554, 6.248, -6.984], [-1.252, 1.801, -6.898], [-6.291, 1.791, -6.899], [-5.033, 2.646, -6.903], [-2.518, 2.646, -6.895], [-1.253, 5.362, -6.897], [-5.027, 6.21, -6.888], [-2.516, 6.205, -6.897], [-6.292, 5.363, -6.885], [-3.776, 4.441, -5.686], [0.003, 3.563, -5.684], [-0.001, 0.012, -5.689], [-3.774, 0.885, -5.682], [-2.522, 3.558, -5.65], [-1.25, 4.448, -5.656], [-5.031, 3.557, -5.656], [-5.026, -0.003, -5.648], [-6.297, 0.893, -5.65], [-1.258, 0.894, -5.656], [-2.523, 7.116, -5.658], [-6.302, 4.45, -5.646], [-7.549, 2.665, -4.412], [-7.552, 6.227, -4.416], [-3.777, 5.346, -4.412], [-3.777, 1.778, -4.408], [-1.26, 5.338, -4.401], [-5.031, 2.672, -4.396], [-2.52, 2.667, -4.398], [-6.291, 1.775, -4.398], [-1.257, 1.777, -4.399], [-5.036, 6.228, -4.397], [-2.519, 6.23, -4.399], [-6.295, 5.338, -4.397], [0.0, 0.0, -3.147], [-1.259, 4.451, -3.147], [0.0, 3.561, -3.147], [-1.259, 0.89, -3.147], [-5.036, 0.0, -3.147], [-6.294, 4.451, -3.147], [-5.036, 3.561, -3.147], [-6.294, 0.89, -3.147], [-2.518, 0.0, -3.147], [-3.777, 4.451, -3.147], [-2.518, 3.561, -3.147], [-3.777, 0.89, -3.147], [-6.294, 1.78, -1.888], [0.0, 6.231, -1.888], [-6.294, 5.341, -1.888], [0.0, 2.67, -1.888], [-3.777, 1.78, -1.888], [-5.036, 6.231, -1.888], [-3.777, 5.341, -1.888], [-5.036, 2.67, -1.888], [-1.259, 1.78, -1.888], [-2.518, 6.231, -1.888], [-1.259, 5.341, -1.888], [-2.518, 2.67, -1.888], [-5.036, 3.561, -0.629], [-6.294, 0.89, -0.629], [-5.036, 0.0, -0.629], [-6.294, 4.451, -0.629], [-2.518, 3.561, -0.629], [-3.777, 0.89, -0.629], [-2.518, 0.0, -0.629], [-3.777, 4.451, -0.629], [0.0, 3.561, -0.629], [-1.259, 0.89, -0.629], [0.0, 0.0, -0.629], [-1.259, 4.451, -0.629], [-3.777, 5.341, 0.629], [-5.036, 2.67, 0.629], [-3.777, 1.78, 0.629], [-5.036, 6.231, 0.629], [-1.259, 5.341, 0.629], [-2.518, 2.67, 0.629], [-1.259, 1.78, 0.629], [-2.518, 6.231, 0.629], [-6.294, 5.341, 0.629], [-7.553, 2.67, 0.629], [-6.294, 1.78, 0.629], [-7.553, 6.231, 0.629], [-2.518, 0.0, 1.888], [-3.777, 4.451, 1.888], [-2.518, 3.561, 1.888], [-3.777, 0.89, 1.888], [0.0, 0.0, 1.888], [-1.259, 4.451, 1.888], [0.0, 3.561, 1.888], [-1.259, 0.89, 1.888], [-5.036, 0.0, 1.888], [-6.294, 4.451, 1.888], [-5.036, 3.561, 1.888], [-6.294, 0.89, 1.888], [-1.259, 1.78, 3.147], [-2.518, 6.231, 3.147], [-1.259, 5.341, 3.147], [-2.518, 2.67, 3.147], [-6.294, 1.78, 3.147], [-7.553, 6.231, 3.147], [-6.294, 5.341, 3.147], [-7.553, 2.67, 3.147], [-3.777, 1.78, 3.147], [-5.036, 6.231, 3.147], [-3.777, 5.341, 3.147], [-5.036, 2.67, 3.147], [-1.257, 4.456, 4.4], [-2.515, 3.559, 4.402], [-5.036, 0.004, 4.402], [-6.298, 4.453, 4.403], [-5.036, 3.56, 4.399], [-1.254, 0.899, 4.403], [-6.296, 0.894, 4.398], [-2.519, 0.0, 4.4], [-3.774, 4.448, 4.412], [-3.778, 0.891, 4.41], [-7.552, 0.004, 4.408], [-0.002, 3.563, 4.412], [-2.521, 2.673, 5.651], [-1.252, 1.781, 5.659], [-1.248, 5.335, 5.652], [-5.029, 2.67, 5.658], [-2.516, 6.234, 5.662], [-6.303, 1.776, 5.654], [-6.299, 5.34, 5.652], [-5.032, 6.235, 5.65], [-3.77, 1.789, 5.682], [-3.781, 5.352, 5.686], [-7.552, 6.223, 5.684], [0.004, 2.664, 5.687], [-2.519, 3.582, 6.891], [-1.257, 4.428, 6.884], [-1.252, 0.878, 6.901], [-5.034, 3.58, 6.903], [-5.036, 0.029, 6.896], [-6.295, 4.434, 6.898], [-2.518, 0.026, 6.905], [-6.297, 0.87, 6.899], [-3.778, 4.464, 6.978], [-0.002, 7.118, 6.98], [-3.772, 0.9, 6.973], [-7.555, 3.553, 6.977], [-2.464, 2.709, 8.096], [-1.31, 5.299, 8.086], [-5.09, 6.267, 8.096], [-2.476, 6.268, 8.114], [-6.255, 5.304, 8.107], [-6.244, 1.745, 8.11], [-1.295, 1.749, 8.114], [-5.072, 2.703, 8.114], [-3.759, 1.942, 8.304], [-0.012, 6.06, 8.318], [-3.793, 5.511, 8.321], [-7.542, 2.508, 8.325], [-1.373, 4.49, 9.239], [-2.426, 3.514, 9.253], [-6.18, 0.925, 9.267], [-5.163, 7.05, 9.27], [-2.369, 7.03, 9.298], [-1.367, 0.976, 9.29], [-5.154, 3.498, 9.28], [-6.176, 4.525, 9.278], [-3.802, 1.681, 9.675], [-7.528, 6.292, 9.698], [-3.75, 5.28, 9.706], [-7.543, 2.737, 9.73], [-0.865, 5.858, 11.253], [-6.728, 1.924, 11.243], [-4.661, 5.784, 11.252], [-2.964, 1.865, 11.309], [-1.119, 3.495, 11.898], [-4.802, 3.44, 11.935], [-1.008, 0.743, 12.53], [-4.79, 0.675, 12.571], [-6.655, 5.428, 12.907], [-2.876, 5.461, 12.913], [-6.706, 2.605, 13.66], [-2.919, 2.614, 13.731], [-6.673, 0.354, 14.354], [-2.898, 0.353, 14.357], [-1.014, 3.923, 14.328], [-4.815, 3.909, 14.346], [-1.004, 6.165, 14.993], [-4.782, 6.149, 14.996], [-1.006, 1.822, 15.685], [-4.805, 1.811, 15.68], [-2.899, 4.299, 16.112], [-6.686, 4.288, 16.105], [-2.898, 7.074, 16.791], [-6.673, 7.064, 16.794], [-2.903, 2.209, 17.406], [-6.682, 2.202, 17.417], [-1.014, 5.755, 17.464], [-4.785, 5.755, 17.467], [-1.014, 3.504, 18.126], [-4.793, 3.501, 18.118], [-1.008, 0.722, 18.803], [-4.785, 0.722, 18.805], [-2.905, 5.367, 19.191], [-6.681, 5.367, 19.19], [-2.899, 2.582, 19.865], [-6.674, 2.584, 19.873], [-2.901, 0.334, 20.533], [-6.682, 0.334, 20.528], [-1.01, 3.881, 20.583], [-4.784, 3.887, 20.573], [-1.018, 6.135, 21.205], [-4.795, 6.142, 21.203], [-1.014, 1.79, 21.878], [-4.782, 1.798, 21.881], [-2.907, 4.266, 22.303], [-6.664, 4.275, 22.306], [-2.912, 7.043, 23.004], [-6.686, 7.057, 22.998]]}, "structure_relaxed_in_r2scan": {"lattice_angstrom": [[0.0, 7.121, 0.0], [-7.553, 0.0, 0.0], [3.665, 3.472, 38.034]], "species": ["Ge", "Ge", "Ge", "Ge", "Rh", "Rh", "Rh", "Rh", "Rh", "Rh", "Rh", "Rh", "Ge", "Ge", "Ge", "Ge", "O", "O", "O", "O", "O", "O", "O", "O", "O", "O", "O", "O", "C", "C", "C", "C", "C", "C", "C", "C", "C", "C", "C", "C", "C", "C", "C", "C", "C", "C", "C", "C", "C", "C", "C", "C", "C", "C", "C", "C", "C", "C", "C", "C", "C", "C", "C", "C", "C", "C", "C", "C", "C", "C", "C", "C", "C", "C", "C", "C", "C", "C", "C", "C", "C", "C", "C", "C", "C", "C", "C", "C", "C", "C", "C", "C", "C", "C", "C", "C", "C", "C", "C", "C", "C", "C", "C", "C", "C", "C", "C", "C", "C", "C", "C", "C", "C", "C", "C", "C", "C", "C", "C", "C", "C", "C", "C", "C", "C", "C", "C", "C", "C", "C", "C", "C", "C", "C", "C", "C", "C", "C", "C", "C", "C", "C", "C", "C", "C", "C", "C", "C", "C", "C", "C", "C", "C", "C", "C", "C", "C", "C", "C", "C", "C", "C", "C", "C", "C", "C", "C", "C", "C", "C", "C", "C", "C", "C", "C", "C", "C", "C", "C", "C", "C", "C", "C", "C", "C", "C", "C", "C", "C", "C", "C", "C", "C", "C", "C", "C", "O", "O", "O", "O", "O", "O", "O", "O", "O", "O", "O", "O", "Ge", "Ge", "Ge", "Ge", "Rh", "Rh", "Rh", "Rh", "Rh", "Rh", "Rh", "Rh", "Ge", "Ge", "Ge", "Ge", "Rh", "Rh", "Rh", "Rh", "Rh", "Rh", "Rh", "Rh", "Ge", "Ge", "Ge", "Ge", "Rh", "Rh", "Rh", "Rh", "Rh", "Rh", "Rh", "Rh", "Ge", "Ge", "Ge", "Ge", "Rh", "Rh", "Rh", "Rh", "Rh", "Rh", "Rh", "Rh"], "cartesian_positions_angstrom": [[-2.769, 5.831, -14.368], [-6.552, 5.808, -14.349], [-4.653, 2.276, -14.358], [-0.894, 2.278, -14.351], [-4.662, 0.013, -13.774], [-0.872, 0.013, -13.748], [-4.694, 4.31, -12.925], [-0.919, 4.329, -12.912], [-2.771, 1.944, -12.578], [-6.551, 1.861, -12.569], [-2.742, 6.307, -11.954], [-6.478, 6.247, -11.931], [-4.592, 0.695, -11.337], [-0.818, 0.639, -11.309], [-2.923, 3.976, -11.293], [-6.704, 3.881, -11.303], [-0.007, 7.052, -9.713], [-3.796, 4.503, -9.706], [-0.018, 3.489, -9.701], [-3.763, 0.989, -9.681], [-5.18, 2.743, -9.28], [-2.414, 6.287, -9.274], [-1.381, 5.276, -9.279], [-6.191, 1.713, -9.271], [-2.387, 2.724, -9.263], [-5.126, 6.272, -9.24], [-1.358, 1.745, -9.262], [-6.18, 5.314, -9.237], [-0.011, 0.172, -8.334], [-3.761, 4.267, -8.336], [-7.535, 3.744, -8.339], [-3.795, 0.726, -8.323], [-2.48, 7.083, -8.12], [-1.297, 4.5, -8.116], [-6.256, 0.931, -8.115], [-5.077, 3.517, -8.115], [-1.308, 0.934, -8.114], [-5.087, 7.08, -8.101], [-2.458, 3.517, -8.108], [-6.237, 4.502, -8.102], [-3.772, 5.329, -6.977], [-3.779, 1.768, -6.974], [-7.546, 2.685, -6.978], [-7.556, 6.245, -6.976], [-1.253, 1.798, -6.896], [-6.297, 1.795, -6.896], [-5.036, 2.65, -6.896], [-2.515, 2.652, -6.893], [-1.257, 5.363, -6.898], [-5.033, 6.216, -6.888], [-2.519, 6.219, -6.898], [-6.294, 5.361, -6.888], [-3.775, 4.441, -5.689], [-0.001, 3.572, -5.688], [0.001, 0.008, -5.685], [-3.774, 0.883, -5.684], [-2.519, 3.558, -5.656], [-1.255, 4.458, -5.659], [-5.031, 3.558, -5.658], [-5.029, -0.0, -5.652], [-6.297, 0.891, -5.657], [-1.252, 0.892, -5.656], [-2.52, 7.121, -5.656], [-6.298, 4.455, -5.654], [-7.554, 2.67, -4.415], [-7.552, 6.229, -4.413], [-3.775, 5.342, -4.416], [-3.776, 1.785, -4.413], [-1.258, 5.342, -4.402], [-5.036, 2.671, -4.404], [-2.516, 2.671, -4.403], [-6.297, 1.78, -4.403], [-1.256, 1.78, -4.402], [-5.032, 6.234, -4.401], [-2.518, 6.234, -4.403], [-6.292, 5.34, -4.4], [0.0, 0.0, -3.147], [-1.259, 4.451, -3.147], [0.0, 3.561, -3.147], [-1.259, 0.89, -3.147], [-5.036, 0.0, -3.147], [-6.294, 4.451, -3.147], [-5.036, 3.561, -3.147], [-6.294, 0.89, -3.147], [-2.518, 0.0, -3.147], [-3.777, 4.451, -3.147], [-2.518, 3.561, -3.147], [-3.777, 0.89, -3.147], [-6.294, 1.78, -1.888], [0.0, 6.231, -1.888], [-6.294, 5.341, -1.888], [0.0, 2.67, -1.888], [-3.777, 1.78, -1.888], [-5.036, 6.231, -1.888], [-3.777, 5.341, -1.888], [-5.036, 2.67, -1.888], [-1.259, 1.78, -1.888], [-2.518, 6.231, -1.888], [-1.259, 5.341, -1.888], [-2.518, 2.67, -1.888], [-5.036, 3.561, -0.629], [-6.294, 0.89, -0.629], [-5.036, 0.0, -0.629], [-6.294, 4.451, -0.629], [-2.518, 3.561, -0.629], [-3.777, 0.89, -0.629], [-2.518, 0.0, -0.629], [-3.777, 4.451, -0.629], [0.0, 3.561, -0.629], [-1.259, 0.89, -0.629], [0.0, 0.0, -0.629], [-1.259, 4.451, -0.629], [-3.777, 5.341, 0.629], [-5.036, 2.67, 0.629], [-3.777, 1.78, 0.629], [-5.036, 6.231, 0.629], [-1.259, 5.341, 0.629], [-2.518, 2.67, 0.629], [-1.259, 1.78, 0.629], [-2.518, 6.231, 0.629], [-6.294, 5.341, 0.629], [-7.553, 2.67, 0.629], [-6.294, 1.78, 0.629], [-7.553, 6.231, 0.629], [-2.518, 0.0, 1.888], [-3.777, 4.451, 1.888], [-2.518, 3.561, 1.888], [-3.777, 0.89, 1.888], [0.0, 0.0, 1.888], [-1.259, 4.451, 1.888], [0.0, 3.561, 1.888], [-1.259, 0.89, 1.888], [-5.036, 0.0, 1.888], [-6.294, 4.451, 1.888], [-5.036, 3.561, 1.888], [-6.294, 0.89, 1.888], [-1.259, 1.78, 3.147], [-2.518, 6.231, 3.147], [-1.259, 5.341, 3.147], [-2.518, 2.67, 3.147], [-6.294, 1.78, 3.147], [-7.553, 6.231, 3.147], [-6.294, 5.341, 3.147], [-7.553, 2.67, 3.147], [-3.777, 1.78, 3.147], [-5.036, 6.231, 3.147], [-3.777, 5.341, 3.147], [-5.036, 2.67, 3.147], [-1.258, 4.452, 4.4], [-2.519, 3.561, 4.4], [-5.034, 0.0, 4.401], [-6.295, 4.452, 4.404], [-5.033, 3.559, 4.405], [-1.257, 0.89, 4.404], [-6.296, 0.892, 4.402], [-2.519, -0.0, 4.405], [-3.777, 4.45, 4.416], [-3.776, 0.889, 4.414], [-7.552, 0.002, 4.416], [-0.001, 3.563, 4.414], [-2.524, 2.675, 5.652], [-1.257, 1.781, 5.656], [-1.252, 5.337, 5.652], [-5.033, 2.671, 5.66], [-2.519, 6.23, 5.657], [-6.299, 1.775, 5.659], [-6.298, 5.339, 5.66], [-5.031, 6.235, 5.656], [-3.776, 1.789, 5.685], [-3.776, 5.351, 5.689], [-7.554, 6.224, 5.689], [0.001, 2.66, 5.686], [-2.517, 3.578, 6.887], [-1.256, 4.431, 6.885], [-1.256, 0.876, 6.894], [-5.034, 3.577, 6.899], [-5.034, 0.016, 6.895], [-6.297, 4.431, 6.897], [-2.515, 0.016, 6.896], [-6.296, 0.87, 6.898], [-3.779, 4.462, 6.978], [-0.005, 7.107, 6.983], [-3.771, 0.902, 6.975], [-7.548, 3.546, 6.978], [-2.464, 2.716, 8.101], [-1.313, 5.285, 8.102], [-5.092, 6.271, 8.108], [-2.472, 6.271, 8.114], [-6.256, 5.291, 8.118], [-6.241, 1.737, 8.114], [-1.295, 1.742, 8.112], [-5.072, 2.712, 8.122], [-3.754, 1.946, 8.323], [-0.018, 6.045, 8.342], [-3.789, 5.524, 8.339], [-7.538, 2.497, 8.336], [-1.366, 4.474, 9.237], [-2.424, 3.524, 9.24], [-6.182, 0.927, 9.262], [-5.152, 7.065, 9.264], [-2.381, 7.047, 9.278], [-1.366, 0.949, 9.262], [-5.141, 3.51, 9.275], [-6.176, 4.516, 9.282], [-3.791, 1.677, 9.68], [-7.534, 6.295, 9.704], [-3.747, 5.285, 9.709], [-7.548, 2.737, 9.715], [-0.848, 5.899, 11.305], [-6.734, 2.021, 11.31], [-4.627, 5.806, 11.295], [-2.96, 1.962, 11.339], [-1.077, 3.533, 11.928], [-4.81, 3.474, 11.954], [-1.002, 0.798, 12.57], [-4.783, 0.716, 12.58], [-6.634, 5.452, 12.915], [-2.858, 5.47, 12.93], [-6.681, 2.647, 13.747], [-2.89, 2.648, 13.775], [-6.659, 0.383, 14.354], [-2.9, 0.385, 14.36], [-1.0, 3.975, 14.346], [-4.784, 3.951, 14.367], [-0.99, 6.216, 15.009], [-4.771, 6.189, 15.015], [-0.998, 1.834, 15.716], [-4.784, 1.82, 15.707], [-2.878, 4.349, 16.129], [-6.672, 4.344, 16.131], [-2.886, 7.093, 16.826], [-6.66, 7.092, 16.825], [-2.889, 2.235, 17.418], [-6.666, 2.232, 17.428], [-0.999, 5.771, 17.485], [-4.774, 5.769, 17.491], [-1.002, 3.519, 18.139], [-4.776, 3.516, 18.132], [-1.002, 0.752, 18.832], [-4.778, 0.75, 18.838], [-2.886, 5.379, 19.204], [-6.663, 5.381, 19.199], [-2.886, 2.611, 19.895], [-6.665, 2.615, 19.902], [-2.889, 0.361, 20.552], [-6.667, 0.362, 20.546], [-0.999, 3.898, 20.616], [-4.775, 3.9, 20.606], [-1.002, 6.16, 21.211], [-4.782, 6.16, 21.212], [-1.01, 1.784, 21.906], [-4.77, 1.787, 21.902], [-2.89, 4.298, 22.318], [-6.657, 4.31, 22.326], [-2.898, 7.038, 23.029], [-6.67, 7.063, 23.022]]}}], "notes_on_the_results": {"notes": ["the search could add or remove atoms at the chemical potentials given, as if from a reservoir, and the interface energy includes what that gained; had the two crystals been their only source, with pure elements left over, the same cells would give 2.26 J/m², or less if those elements reacted in turn"]}, "run_times": ["structure search with the learned potential PET-MAD (256 atoms): 2,986 s on 16 vCPUs (Intel Xeon).", "r²SCAN relaxation in our DFT code (256 atoms): 690 s on 16 vCPUs (AMD EPYC).", "r²SCAN single point in our DFT code (256 atoms): 1,188 s on 16 vCPUs (AMD EPYC)."]}